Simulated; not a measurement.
{"formula": "VC10N2H8F3", "space_group": "I222", "property": "electric field gradients and quadrupole couplings", "method": {"name": "r²SCAN+rVV10", "program": "dft", "known_error": "In our tests on 74 crystals, none a known magnet or with a U, 83 quadrupole couplings lay typically 10% from the measured ones, but small ones can be far off, and in four salts with nearly degenerate d orbitals Fe's Mössbauer splittings were mostly 1.6 to 3 times too large."}, "notes": ["The gradients are for atoms at rest. Vzz is the tensor's principal value of largest size. A coupling is the size of eQVzz/h, for the isotope's tabulated quadrupole moment Q (Stone, IAEA, INDC(NDS)-0833, 2021). A site's number counts its element's sites in the structure's order.", "The gradients are those of the magnetic state, whose order, uneven filling of the orbitals or slight distortion can give a site a gradient or an asymmetry that the structure's symmetry forbids. Where it makes a site's atoms differ, the largest is given. An NQR line leaves out the hyperfine field of that order, which would split it.", "Our tests had no ²H, and no ¹⁴N in a molecule. Where water or a CH₃, NH₃ or NH₄ group turns, a measured coupling is an average, and can be far smaller.", "The remaining notes are on the crystal's structure and ground state.", "Without a U, the gap in r²SCAN+rVV10 of a compound with moments on an open d shell can be several times too narrow.", "r²SCAN+rVV10 can choose the wrong magnetic order, or give one to a crystal that really has none."], "caution": "Some of these results are doubtful; see the notes after them.", "values": {"sites": {"N": {"Vzz_1e21_V_per_m2": -6.83, "asymmetry": 0.18, "isotope": "14N", "quadrupole_coupling_size_MHz": 3.37, "highest_NQR_line_MHz": 2.68}, "H1": {"Vzz_1e21_V_per_m2": 2.63, "asymmetry": 0.08, "isotope": "2H", "quadrupole_coupling_size_MHz": 0.182, "highest_NQR_line_MHz": 0.14}, "H2": {"Vzz_1e21_V_per_m2": 2.78, "asymmetry": 0.07, "isotope": "2H", "quadrupole_coupling_size_MHz": 0.192, "highest_NQR_line_MHz": 0.147}, "V": {"Vzz_1e21_V_per_m2": 10.3, "asymmetry": 0.94, "Vzz_axis": "along a (towards a neighbouring F)", "isotope": "51V", "quadrupole_coupling_size_MHz": 12.9, "highest_NQR_line_MHz": 2.51}, "C1": {"Vzz_1e21_V_per_m2": 3.41, "asymmetry": 0.3}, "C2": {"Vzz_1e21_V_per_m2": 2.99, "asymmetry": 0.88}, "C3": {"Vzz_1e21_V_per_m2": 3.22, "asymmetry": 0.19}, "F1": {"Vzz_1e21_V_per_m2": 10.5, "asymmetry": 0.22}, "F2": {"Vzz_1e21_V_per_m2": 5.2, "asymmetry": 0.89}}}, "structure": {"cell": {"a": 3.846, "b": 10.69, "c": 11.283}, "sites": [["N", "4i", 0, 0, 0.1877], ["H", "8k", 0.1985, 0.1888, 0.4164], ["H", "8k", 0.1913, 0.1794, 0.1954], ["V", "2a", 0, 0, 0], ["C", "4i", 0, 0, 0.4348], ["C", "8k", 0.1066, 0.1008, 0.2487], ["C", "8k", 0.1069, 0.1054, 0.3712], ["F", "2b", 0.5, 0, 0], ["F", "4g", 0, 0.1743, 0]], "relaxed_in": "r²SCAN+rVV10", "starting_structure": "a measured one from the Crystallography Open Database"}, "ground_state": {"method": "r²SCAN+rVV10", "program": "dft", "energy_above_hull_meV_per_atom": 182, "magnetic_order": "antiferromagnetic"}, "notes_on_the_results": {"notes": ["By Löwdin's projections, V's d orbitals hold 3.20 electrons, and dxy + dx²−y² − (dxz + dyz)/2 − dz² is +0.50, with z along the axis of Vzz. These counts move charge from anions to cations, so they compare only between sites with like neighbours, and to about 0.03 electron. A positive imbalance makes Vzz more positive, but uneven p orbitals, which aren't counted, often outweigh it.", "Where the asymmetry is near 1, Vzz's sign and axis say little."]}, "run_times": {"this_property": ["r²SCAN+rVV10 single point with electric field gradients (48 atoms, 96 k-points, spin-polarised): 54 s on 16 vCPUs (AMD EPYC).", "r²SCAN+rVV10 single point (48 atoms, 96 k-points, spin-polarised): 93 s on 16 vCPUs (AMD EPYC).", "Together these used 39 vCPU-minutes."]}}